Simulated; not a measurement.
{"step": "CHCCHCC* → CHCC* + CHC*", "face": "IrAl(110)", "about": "Part of a network of reactions for the thermal atomic layer deposition of IrAl on itself. The slab was cut from the crystal at rev-vdW-DF2's lattice (a = 3.006 Å), and is 6.5 Å thick, with its lowest 50% of atoms held and Al and Ir outermost. In rev-vdW-DF2 it had the lowest surface energy, by only 1 to 3%, of 8 endings of 5 low-index faces that aren't polar, each in its smallest cell, at chemical potentials midway between those of the film's equilibria with its two neighbouring solids. In rev-vdW-DF2's tests of this slab with Cl, CO and an adatom, a finer k-mesh than the energies' moved an energy of adsorption by up to 0.04 eV (2.2%), a wider cell (where the site was the same) by 0.02 eV (1.0%), and more held layers by 0.08 eV (4.1%), where the percentages are of those energies' mean size.", "method": "Plane-wave PAW DFT in our DFT code. rev-vdW-DF2 made the structures and vibrations, from starts that learned potentials proposed, and r²SCAN+rVV10, optB88-vdW and RPBE are single points on those structures. optB88-vdW is close kin to rev-vdW-DF2, so their agreement shows little, and RPBE has no dispersion, so it binds large fragments too weakly. A star marks what is adsorbed. Each fragment is alone in its cell on a clean face, where a film that grows is crowded and rough. Energies are electronic, with no zero-point energy unless they say so. The slab is Al32Ir32, with its lowest 32 atoms held, in a cell of 1.02 nm² by 25 Å, with a dipole correction. Its k-mesh is 2×2 shifted for structures and 3×3 for energies, which are extrapolated from a Gaussian smearing of 0.2 eV. Each energy had a search for lower electronic states. rev-vdW-DF2's also tested for a magnet, and the other methods have spin only where it found one. Wavenumbers are with the slab held still, so by the reduced mass the stretch of a bond to one of its atoms is too low, by up to about half where that atom is much the lighter. Reactants and products are each at their lowest found, and apart, from runs that aren't among those timed here. Atoms count as bonded within 1.22 times the sum of their covalent radii plus 0.1 Å, and hollows of different stacking aren't told apart.", "search": "The learned potential PET-MAD began 18 scans and 40 guesses with the bonds half made, and refined the lowest, which it also tried at 24 other places. Another learned potential climbed from 32 copies of the lowest tops. DFT tried 2 of the lowest paths, and a lower one may exist. Moves between sites and conformers are taken to be faster than the step. One calculator jumped between all these structures, which is the likely cause of any warning on its trajectory's energy.", "known_errors": ["Against 15 barriers of small molecules on Ru, Rh, Ir and NiAl, derived from measurements (three are those of functionals that match molecular beams, one of them RPBE), the mean absolute error was 0.41 eV (46% of the mean size) in rev-vdW-DF2, 0.50 (55%) in r²SCAN+rVV10, 0.35 (39%) in optB88-vdW and 0.16 (18%) in RPBE. On average rev-vdW-DF2 put the 7 from the gas 0.56 eV (77%) too low, the 5 splittings on the surface 0.29 eV (31%) too low and the 3 recombinations 0.28 eV (22%) too high. In rev-vdW-DF2, 29 differences between them of over 0.2 eV (0.87 on average) were 58% off, and 86% had the right sign. So rev-vdW-DF2 missed our pass mark (0.2 eV and 25%, with differences under 50% off and 85% right in sign). RPBE met it. Trends between faces are barely tested. No measured case had a halogen, a precursor or a large ligand, or was on Mo or a silicide.", "A random 162 steps were searched again on PET-MAD alone, about three times as hard and from another seed. In rev-vdW-DF2 its top was over 0.1 eV lower (about 14% of a typical barrier) in 24, and that much higher in 11. Only 10 of the lower ones were converged saddles that lead to the products, and those were at most 0.5 eV lower.", "As a test of the program alone, VASP made r²SCAN+rVV10 single points on the same structures for 1099 steps of smaller fragments without spin. Its barriers differed from our DFT code's by a mean 0.004 eV (0.6% of their mean size), and by at most 0.03."], "outcome": "The top is a saddle that was converged on DFT's forces, with a negative curvature along its mode. DFT relaxations from its two sides gave the structures before and after it. Those could stop at 0.05 eV/Å, so either may be a shelf and no true minimum.", "top_above_the_reactants_eV": {"rev-vdW-DF2": 2.19, "r²SCAN+rVV10": 2.28, "optB88-vdW": 2.13, "RPBE": 2.31, "range": "0.18 eV, 8% of their mean size (0.15 eV without RPBE)"}, "reaction_energy_eV": {"rev-vdW-DF2": 1.07, "r²SCAN+rVV10": 1.06, "optB88-vdW": 1.01, "RPBE": 1.17, "range": "0.16 eV, 15% of their mean size (0.06 eV without RPBE)", "signs": "agree"}, "rates": {"about": "By transition-state theory, at kT/h over the highest in free energy of the top and the two sides, with no tunnelling, diffusion or count of equivalent paths. Where two fragments meet, a constant is per site, and is to be multiplied by both coverages. The adsorbate's atoms vibrate harmonically on a rigid slab, with imaginary modes and those under 50 cm⁻¹ raised to that, which understates the entropy of what is loosely bound.", "°C": [200, 300, 400], "forward": {"rev-vdW-DF2_zero_point_change_to_the_top_eV": -0.09, "rev-vdW-DF2_prefactor_over_the_top_at_300_°C_per_s": "1.5e+13", "log10_rate_constant_per_s": {"rev-vdW-DF2": [-9.3, -5.3, -2.5], "r²SCAN+rVV10": [-10.2, -6.1, -3.2], "optB88-vdW": [-8.6, -4.7, -2.0], "RPBE": [-10.5, -6.3, -3.4], "range": [1.9, 1.6, 1.4], "range_without_RPBE": [1.6, 1.4, 1.2]}}, "backward": {"rev-vdW-DF2_zero_point_change_to_the_top_eV": -0.02, "rev-vdW-DF2_prefactor_over_the_top_at_300_°C_per_s": "9.4e+12", "log10_rate_constant_per_s": {"rev-vdW-DF2": [1.2, 3.3, 4.8], "r²SCAN+rVV10": [0.2, 2.4, 4.0], "optB88-vdW": [1.3, 3.4, 4.8], "RPBE": [1.1, 3.2, 4.7], "range": [1.1, 1.0, 0.8], "range_without_RPBE": [1.1, 1.0, 0.8]}}}, "in_rev-vdW-DF2": {"apart": {"CHCCHCC*": "C to 1 Al and 2 Ir; C to 1 Al and 1 Ir (×2); C to 2 Ir", "CHC*": "C to 2 Al and 1 Ir (×2)", "CHCC*": "C to 1 Al and 2 Ir; C to 1 Al; C to 1 Al and 1 Ir"}, "along_the_path": {"before": {"eV_against_the_top_on_the_structures_mesh": -2.13, "parting_C3–C5_Å": 1.37, "bonded": "C to 1 Al and 2 Ir; C to 1 Al and 1 Ir (×2); C to 2 Ir"}, "top": {"eV_against_the_top_on_the_structures_mesh": 0.0, "parting_C3–C5_Å": 2.24, "bonded": "C to 1 Al and 1 Ir (×5)"}, "after": {"eV_against_the_top_on_the_structures_mesh": -0.83, "parting_C3–C5_Å": 3.81, "bonded": "C to 1 Al and 2 Ir (×2); C to 1 Al and 1 Ir (×3)"}}, "at_the_top": {"bonds_to_the_slab_Å": {"C1–Ir(s)": [1.96], "C1–Al(s)": [2.11], "C2–Ir(s)": [2.25], "C2–Al(s)": [2.46], "C3–Al(s)": [2.26], "C3–Ir(s)": [2.3], "C5–Ir(s)": [2.02], "C5–Al(s)": [2.07], "C6–Ir(s)": [2.09], "C6–Al(s)": [2.35]}, "own_bonds_Å": {"C1–C2": 1.31, "C2–C3": 1.35, "C3–H4": 1.09, "C5–C6": 1.35, "C6–H7": 1.09}, "bader_charge_e": -1.86, "bader_charges_e": {"C1": -0.51, "C2": -0.4, "C3": -0.27, "H4": 0.1, "C5": -0.53, "C6": -0.33, "H7": 0.07}, "work_function_eV": {"clean": 5.22, "with_it": 4.74}, "d_band_centre_of_the_bonded_atoms_when_clean_eV": -1.69, "largest_move_of_a_slab_atom_Å": 0.25, "wavenumbers_cm-1": "331i 171 192 254 296 312 352 397 437 468 480 535 715 759 955 1012 1129 1374 1718 3058 3087", "structure_Å": "C1 0.00 0.00 1.27; C2 -0.60 -1.08 1.70; C3 -1.16 -2.31 1.73; H4 -1.84 -2.68 2.50; C5 0.32 -3.95 1.33; C6 -0.41 -5.06 1.58; H7 -1.12 -5.24 2.39; Al(s) 1.02 -1.20 -0.14; Ir(s) -0.16 1.32 -0.17; Ir(s) -1.95 -1.15 -0.09; Al(s) -1.11 -3.60 -0.13; Ir(s) 1.67 -3.69 -0.14; Ir(s) 0.03 -6.14 -0.16"}}, "run_times": ["a search for a fragment's poses with the learned potential PET-MAD (71 atoms): 402 s on 16 vCPUs (AMD EPYC).", "a search for a step's saddles with the learned potential PET-MAD (71 atoms): 294 s on 16 vCPUs (AMD EPYC).", "rev-vdW-DF2 search for a saddle and its ends in our DFT code, with the learned potential PET-MAD choosing the steps (71 atoms): 530 s on 16 vCPUs (AMD EPYC).", "rev-vdW-DF2 relaxation of a slab in our DFT code (64 atoms): 18 s on 16 vCPUs (AMD EPYC).", "rev-vdW-DF2 single point on a slab in our DFT code, with a search for lower electronic states, 3 runs (64 to 71 atoms): 13 to 1,394 s each on 16 vCPUs (AMD EPYC, Intel Xeon).", "r²SCAN+rVV10 single point on a slab in our DFT code, with a search for lower electronic states, 2 runs (64 to 71 atoms): 79 to 334 s each on 16 vCPUs (AMD EPYC, Intel Xeon).", "optB88-vdW single point on a slab in our DFT code, with a search for lower electronic states, 2 runs (64 to 71 atoms): 30 to 175 s each on 16 vCPUs (AMD EPYC, Intel Xeon).", "RPBE single point on a slab in our DFT code, with a search for lower electronic states, 2 runs (64 to 71 atoms): 19 to 27 s each on 16 vCPUs (AMD EPYC).", "searches for saddles and their ends with a learned potential, and not DFT (71 atoms): 14 s on one shared H100.", "rev-vdW-DF2 force constants of an adsorbate by finite differences in our DFT code, 2 runs (71 atoms): 292 to 1,949 s each on 16 vCPUs (AMD EPYC, Intel Xeon)."]}